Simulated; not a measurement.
{"formula": "CsHoCdTe3", "space_group": "Cmcm", "property": "point defect", "of": {"defect": "Ho vacancy"}, "method": {"name": "r²SCAN+rVV10 supercell at one k-point, searched from several starting structures in PBEsol, corrected for its size, and set against HSE06's band edges", "program": "VASP 6.6.1, with our DFT code for the band edges and the permittivity, and pydefect 0.10.1 for the correction", "known_error": "This sort of defect wasn't checked systematically, but donors' levels deeper than 0.1 eV were 0.4 eV from measured ones on average, and anion vacancies' 0.6 eV, and localised holes were up to 0.8 eV too deep; formation energies were 0.5 eV off for Schottky and Frenkel pairs, nearly all in halides, and a like calculation of neutral oxygen vacancies was 0.8 eV off."}, "notes": ["Charges from +1 to −3 were calculated, in a supercell of 48 atoms whose images lie 10.7 Å apart. There, at one mean-value k-point, away from Γ, VASP relaxed 32 defect structures with PBEsol, and then, with r²SCAN+rVV10, the best at each charge that the defect held. A relaxation stops, often at its first step in the second functional, once it is predicted to gain under 4 meV more in the first or 8 meV in the second, and that gain is counted. One that runs out of steps may have up to 50 meV left. The size correction (after Kumagai and Oba) uses a static permittivity of 7.3 to 14.3 by axis.", "At a charge of −1 or above, the vacancy's holes can bond the anions around it in many ways. So further starting structures brought those anions together, or moved one towards the empty site. The most promising new structures, if any, were also relaxed in r²SCAN+rVV10, and count where it finds them clearly lower. A still lower one isn't ruled out.", "The remaining notes are on the crystal's structure and ground state.", "Ho is calculated as trivalent, with its 4f electrons held in the core, so their moment and levels are left out. Its PAW file is pslibrary's, regenerated with an added f projector that was set by agreement with VASP.", "The gap in r²SCAN+rVV10 is typically 20 to 30% too narrow, by our tests.", "With spin–orbit coupling a gap in r²SCAN+rVV10 is usually too narrow, so it needn't be nearer the real one than the gap without.", "The ground state's values with spin–orbit coupling are our DFT code's without it, plus the changes that VASP finds in r²SCAN, since our DFT code can't add it with our PAW files that hold 4f electrons in the core."], "caution": "Some of these results are doubtful; see the notes after them.", "structure": {"cell": {"a": 4.476, "b": 16.729, "c": 11.731}, "sites": [["Cs", "4c", 0, 0.2512, 0.25], ["Ho", "4a", 0, 0, 0], ["Cd", "4c", 0, 0.5414, 0.25], ["Te", "4c", 0, 0.936, 0.25], ["Te", "8f", 0, 0.3758, 0.5442]], "relaxed_in": "r²SCAN+rVV10", "starting_structure": "a measured one from the Crystallography Open Database"}, "values": {"host_band_gap_eV": 2.19, "stable_charges": [1, -1, -2, -3], "further_charges_may_be_stable": true, "transition_levels": [{"charges": "+1/-1", "above_valence_band_eV": 0.5, "below_conduction_band_eV": 1.69}, {"charges": "-1/-2", "above_valence_band_eV": null, "below_conduction_band_eV": null}, {"charges": "-2/-3", "above_valence_band_eV": 1.13, "below_conduction_band_eV": 1.07, "kind": "hole localised at the defect"}], "formation_energy_with_fermi_level_at_valence_band_top_eV": {"+1": 1.38, "-1": 2.39, "-2": 3.07, "-3": 4.2}, "formation_energy_with_fermi_level_in_mid_gap_eV": 0.88, "growth_for_these_energies": {"favours_the_defect": "most", "chemical_potentials_from_elements_at_0_K_eV": {"Ho": -4.34}, "in_equilibrium_with": ["solid CdTe from the Materials Project", "solid Cs₂Te₅ from the Materials Project", "solid Cs₂Cd₃Te₄ from the Materials Project"]}, "opposite_growth": {"chemical_potentials_from_elements_at_0_K_eV": {"Ho": -2.5}, "in_equilibrium_with": ["elemental Cd", "solid CsHoTe₂ (structure by analogy)", "solid CsHo₃Te₅ from the Materials Project"], "adds_to_formation_energy_eV": 1.85}, "unpaired_electrons_outside_4f_shells": {"+1": 0, "-1": 0, "-2": 1, "-3": 0}, "capture_of_a_carrier": {"charge_before": -2, "captures": "electron", "zero_phonon_line_eV": 1.07, "relaxation_energy_eV": 0.31, "mean_phonon_energy_meV": 13, "huang_rhys_factor": 24.5, "classical_barrier_to_nonradiative_capture_eV": 0.45, "emission_peak_if_radiative_eV": 0.75, "emission_width_at_300_K_eV": 0.3}}, "ground_state": {"method": "r²SCAN+rVV10", "program": "our DFT code", "energy_above_hull_meV_per_atom": 0, "magnetic_order_without_4f_moments": "none"}, "notes_on_the_results": {"notes": ["Aligned by the mean electrostatic potential, HSE06's valence-band top lies 0.21 eV below r²SCAN+rVV10's, and its conduction-band bottom 0.15 eV above r²SCAN+rVV10's, whose gap is 1.83 eV with the supercell's settings. These values leave out spin–orbit coupling, which narrows the ground state's gap by 0.25 eV. The 4f electrons of Ho are held in the core, so any band edge, level or trapping that they would bring is left out. Unless it is said below, a deep level stays put while those edges move, so its depth changes by that edge's shift.", "The level (+1/−1) is where those two charges cross, but the charge 0 may be stable between them, since its hole might trap itself in so polar a crystal, and no distortion that would trap it was calculated. The charge of +1 may not be stable at all, since the state at a charge of 0 may lie lower. The level (−1/−2) isn't settled, since if the localised hole comes out too deep, it comes out too near the valence band. The crossing (−1/−3) doesn't depend on that, and lies 0.90 eV above the valence-band top. At the level (−2/−3) the hole is localised on a single Te (one with 1 Cd, 3 Cs and 1 Ho neighbours). Its energy is taken from the orbital that it empties, in the distorted cell with that orbital filled, since r²SCAN would spread it out, and moves with the valence-band top from r²SCAN to HSE06.", "At a charge of −3, its 6 nearest Te (at first 3.11 Å away) move about 0.2 Å outwards, and its 4 nearest Cd (at first 3.75 Å away) move about 0.2 Å inwards. At a charge of −1, its 6 nearest Te (at first 3.11 Å away) move by up to 0.3 Å outwards and 0.7 Å inwards, and its 4 nearest Cd (at first 3.75 Å away) move by up to 0.2 Å inwards, and two Te have formed a bond of 2.77 Å. At a charge of +1, one Te atom nearby moves 2.6 Å, into the empty site, and then has 4 Te at 3.02 to 3.11 Å and 2 Cd at 3.29 to 3.61 Å. At a charge of −2 the defect has the localised hole. 55% of its orbital is on one Te, with 14% in all on two more Te, up to 4.6 Å away. The first Te's bond to Cd, of 2.74 Å, lengthens by 0.06 Å, its bond to Ho, of 2.98 Å, lengthens by 0.14 Å, and its 3 bonds to Cs, of 3.79 to 3.94 Å, lengthen by between 0.10 and 0.14 Å.", "At a charge of −2 the defect can capture an electron from the conduction-band bottom, which frees 1.07 eV. The atoms then move, by 4.6 amu^½ Å in mass-weighted distance, and give 0.31 eV to phonons, so the emission peaks at 0.75 eV. Of that relaxation, 0.12 eV is the correction for the cell's size, mostly for the ions' polarisation beyond it. The motion and its forces are only those within the cell. By the forces that set off that motion, the phonons' mean energy is 13 meV, and so the Huang–Rhys factor is 24. That makes the band 0.15 eV wide at half its height in the cold, and 0.30 eV at 300 K. The two states' parabolas cross 0.45 eV up, which is the classical barrier to capture without light. Any error in HSE06's gap passes into these energies. Stiff modes rule the phonons' mean energy, so the Huang–Rhys factor is a lower bound. In our tests in GaN, this method's emission peaks were 0.15 to 0.9 eV too low.", "These further numbers aren't settled. A state at a charge of 0 isn't counted, since this method can't put a further, loosely held hole on the same footing as the trapped first one. If it is counted, then by r²SCAN+rVV10's own states, at +1, 0, −1, −2 and −3, without the trapped one, the metastable (0/−1) lies 0.29 eV above the valence-band top.", "These numbers aren't settled, and are only for information. Counted from the valence-band top, the runs put the level (−1/−2) at 0.68 eV.", "With the Fermi level less than 0.79 eV below the conduction-band bottom its energy is below zero, so it would form until it had pushed the Fermi level back.", "The size correction reaches 1.7 eV, so the energy at a charge of −3 is less sure. The charge −2 is stable by only 0.22 eV, which is within this method's error, so it may not be stable at all. No charge more positive than +1 was calculated, though one was stable low in the gap for most such vacancies that we took further, so a level may be missing. At a charge of +1 it has in effect become Te on Ho's site beside a vacancy of Te. No barrier to that change was calculated, so a plain vacancy may persist, with other levels. Only the nearest neighbours are listed, so longer bonds may be left out.", "The remaining notes are on the crystal's structure and ground state.", "The ground state's band edges weren't searched for again with spin–orbit coupling, so its gap with that may be too wide."]}, "run_times": {"this_property": ["Our DFT code, r²SCAN single point, 2 runs (12 atoms): 14 s (24 k-points) and 29 s (120 k-points) on 4 vCPUs (Intel Xeon).", "Our DFT code, r²SCAN single point with band energies (12 atoms, 24 k-points, bands at 48 k-points): 6 s on 16 vCPUs (AMD EPYC).", "Our DFT code, r²SCAN single point with band energies, 2 runs (12 atoms): 20 s (24 k-points, bands at 8 k-points) and 31 s (81 k-points, bands at 4 k-points) on 4 vCPUs (Intel Xeon).", "Our DFT code, HSE06 single point with band energies (12 atoms, 24 k-points, bands at 1 k-point): 2.5 min on 16 vCPUs (AMD EPYC).", "Our DFT code, r²SCAN DFPT Γ-point phonons, permittivity and Born charges with their ground state (12 atoms, 48 k-points, 256-point k-mesh for the field's response in a reduced basis): 9.7 min on 16 vCPUs (AMD EPYC).", "pydefect, finite-size charge corrections, 46 runs: 2 to 7 s each on 4 vCPUs, summing to 2.1 min.", "Its runs, timed or not, include those on the perfect crystal, and any on an element, but not those behind its hull of competing phases."]}}